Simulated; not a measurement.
{"formula": "Sr2In3Al", "space_group": "P3m1", "property": "electric field gradients and quadrupole couplings", "method": {"name": "r²SCAN", "program": "dft", "known_error": "In our tests on 74 crystals, 83 quadrupole couplings of various elements lay typically 10% from the measured ones, and within 25% four times in five, though small ones can be far off."}, "notes": ["The gradients are for atoms at rest. Vzz is the tensor's principal value of largest size. A coupling is the size of eQVzz/h, for the isotope's tabulated quadrupole moment Q (Stone, IAEA, INDC(NDS)-0833, 2021). A site's number counts its element's sites in the structure's order.", "Spin–orbit coupling is left out, which can move the gradients at and beside In. In our tests it moved some heavy elements' by next to nothing, and Bi's in Bi₂Se₃ by over half."], "structure": {"cell": {"a": 4.964, "c": 8.06}, "sites": [["Sr", "1a", 0, 0, 0], ["Sr", "1a", 0, 0, 0.4952], ["In", "1b", "1/3", "2/3", 0.2115], ["In", "1b", "1/3", "2/3", 0.7934], ["In", "1c", "2/3", "1/3", 0.6951], ["Al", "1c", "2/3", "1/3", 0.297]], "relaxed_in": "r²SCAN", "starting_structure": "a calculated one from the Materials Project"}, "values": {"sites": {"Sr1": {"Vzz_1e21_V_per_m2": 0.64, "asymmetry": 0.0, "isotope": "87Sr", "quadrupole_coupling_size_MHz": 4.7, "highest_NQR_line_MHz": 0.783}, "Sr2": {"Vzz_1e21_V_per_m2": 0.61, "asymmetry": 0.0, "isotope": "87Sr", "quadrupole_coupling_size_MHz": 4.52, "highest_NQR_line_MHz": 0.753}, "In1": {"Vzz_1e21_V_per_m2": 6.86, "asymmetry": 0.0, "isotope": "115In", "quadrupole_coupling_size_MHz": 128, "highest_NQR_line_MHz": 21.3}, "In2": {"Vzz_1e21_V_per_m2": 6.45, "asymmetry": 0.0, "isotope": "115In", "quadrupole_coupling_size_MHz": 120, "highest_NQR_line_MHz": 20.1}, "In3": {"Vzz_1e21_V_per_m2": 4.48, "asymmetry": 0.0, "isotope": "115In", "quadrupole_coupling_size_MHz": 83.6, "highest_NQR_line_MHz": 13.9}, "Al": {"Vzz_1e21_V_per_m2": 0.97, "asymmetry": 0.0, "Vzz_axis": "along c (towards a neighbouring In)", "isotope": "27Al", "quadrupole_coupling_size_MHz": 3.43, "highest_NQR_line_MHz": 1.03}}}, "ground_state": {"method": "r²SCAN", "program": "dft", "energy_above_hull_meV_per_atom": 16, "magnetic_order": "none"}, "notes_on_the_results": {"notes": ["By Löwdin's projections, Al's p orbital along the axis of Vzz holds 0.67 electrons, and the two across it 0.73 each on average. These counts move charge from anions to cations, so they compare only between sites with like neighbours, and to about 0.03 electron. In our tests an imbalance of under 0.2 electron followed the gradient poorly.", "At Sr1, Sr2, In1, In2 and In3, a coarser mesh of k-points may change the gradient by up to a quarter, or by 0.04 × 10²¹ V/m² where it is small."]}, "run_times": {"this_property": ["r²SCAN single point with electric field gradients (6 atoms, 2,890 k-points): 12 s on 16 vCPUs (AMD EPYC).", "r²SCAN single point with electric field gradients (6 atoms, 1,352 k-points): 24 s on 4 vCPUs (AMD EPYC).", "r²SCAN single point (6 atoms, 600 k-points): 16 s on 4 vCPUs (AMD EPYC).", "Together these used 5.9 vCPU-minutes."]}}